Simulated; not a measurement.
{"fragment": "HCO", "formula": "CHO", "covered_by": "CO*, 14 in the cell, or 12.5 a nm²", "face": "Mo(110)", "about": "Part of a network of reactions for the thermal atomic layer deposition of Mo on itself. The slab was cut from the crystal at rev-vdW-DF2's lattice (a = 3.149 Å), and is 6.7 Å thick, with its lowest 50% of atoms held. In rev-vdW-DF2's tests of this slab with Cl, CO and an adatom, a finer k-mesh than the energies' moved an energy of adsorption by up to 0.03 eV (1.5%), a wider cell (where the site was the same) by 0.02 eV (0.8%), and more held layers by 0.02 eV (0.9%), where the percentages are of those energies' mean size. ", "method": "Plane-wave PAW DFT in our DFT code. rev-vdW-DF2 made the structures and vibrations, from starts that learned potentials proposed, and r²SCAN+rVV10, optB88-vdW and RPBE are single points on those structures. optB88-vdW is close kin to rev-vdW-DF2, so their agreement shows little. RPBE has no dispersion, so it binds large fragments too weakly, to the slab and to each other. A star marks what is adsorbed. Energies are electronic, with no zero-point energy unless they say so. PET-MAD ran with D3 dispersion. The slab is Mo64, with its lowest 32 atoms held, in a cell of 1.12 nm² by 22.5 Å, with a dipole correction. Its k-mesh is 2×2 shifted for structures and 3×3 for energies, which are extrapolated from a Gaussian smearing of 0.2 eV. Each energy had a search for lower electronic states. rev-vdW-DF2's also tested for a magnet, and the other methods have spin only where it found one. In a bond or a structure the slab's atoms are marked (s) and the layer's (l), and z is from the slab's highest atom under the layer alone. Atoms count as bonded within 1.22 times the sum of their covalent radii plus 0.1 Å, and hollows of different stacking aren't told apart. Wavenumbers are with the slab held still, so by the reduced mass the stretch of a bond to one of its atoms is too low, by up to about half where that atom is much the lighter. The layer is held still too, so the stretch of a heavy atom's bond to one of its light atoms can be several times too low. The layer's copies are spectators, and whatever the equation names is added to them. Every structure has that same count, which stay whole on the slab but are arranged anew, and its energy is taken against the layer alone, as its own search arranged it, which needn't be the lowest way. What is added can squeeze the spectators into the rest of a small cell, which can cost more than on a wide face at this coverage. Only a metal atom that is added, bare or in a complex, may bond to spectators, and not if one of its ligands is their like. Any other bond to one counts as another species, and so as another step. Whether such a layer would form, or last at a process's temperature, isn't tested here.", "the_layer_alone_in_rev-vdW-DF2": {"copies_by_their_bonds": {"C to 1 Mo": 6, "C to 2 Mo": 4, "C to 3 Mo": 4}}, "known_errors": ["Against 9 binding energies of H, O and small molecules on Ru, Rh and Ir, derived from measurements, the mean absolute error was 0.33 eV (29% of the mean size) in rev-vdW-DF2, 0.49 (43%) in r²SCAN+rVV10, 0.33 (29%) in optB88-vdW and 0.29 (25%) in RPBE. In rev-vdW-DF2, all of them were too strong. RPBE's error is mostly that of NH₃ and two alkanes, which it binds too weakly or not at all. In rev-vdW-DF2, 7 differences between them of over 0.2 eV (0.61 on average) were 25% off, and 100% had the right sign. So rev-vdW-DF2 missed our pass mark (0.2 eV and 25%, with differences under 50% off and 85% right in sign). Trends between faces are barely tested. No measured case had a halogen, a precursor or a large ligand, or was on Mo or a compound.", "That check is of clean faces. Among spectators only two values were checked, water's binding among O on Ru and CO's barrier to burning among O on Rh (with 0.44 of a layer, against the measured 0.5), and the mean absolute error was 0.18 eV (20% of the mean size) in rev-vdW-DF2, 0.33 (37%) in r²SCAN+rVV10, 0.18 (21%) in optB88-vdW and 0.27 (30%) in RPBE. These are too few for a pass.", "A lower arrangement may exist. A fragment that is no step's reactant has seldom had such a start.", "Of 161 random states and tops on covered faces, a search twice as long from another seed found one lower by over 0.1 eV for 29 (18%), by 1.12 eV at most, and only a higher one for 25. It found one for 1 of the 2 that had none.", "In 14 random cases with no spin in the narrower cells, VASP's r²SCAN+rVV10 gave the saddles' heights over their two ends within 0.008 eV of this program's on average (1.0% of their mean size), and 0.04 eV at worst."], "search": "The learned potential PET-MAD relaxed 72 starts, and then 32 changes to the lowest. Some were set aside, as it bonded to a spectator (28 starts); it broke up (8 starts); two spectators came within bonding distance (1 start). Another learned potential relaxed the lowest again. DFT relaxed 5 of the proposed structures.", "reaction": "CH4(g) + H2O(g) → HCO* + 2.5 H2(g)", "its_energy_eV": {"covered": {"rev-vdW-DF2": 1.5, "r²SCAN+rVV10": 1.33, "optB88-vdW": 1.68, "RPBE": 3.04, "range": "1.71 eV, 91% of their mean size (0.35 eV without RPBE)", "signs": "agree"}, "clean": {"rev-vdW-DF2": 0.19, "r²SCAN+rVV10": 0.25, "optB88-vdW": 0.16, "RPBE": 0.96}}, "rise_from_the_clean_face_eV": {"rev-vdW-DF2": 1.31, "r²SCAN+rVV10": 1.08, "optB88-vdW": 1.53, "RPBE": 2.09, "range": "1.01 eV, 67% of their mean size (0.45 eV without RPBE)", "signs": "agree"}, "in_rev-vdW-DF2": {"bonded": "C to 3 Mo; O to 2 Mo", "bonded_on_the_clean_face": "C to 3 Mo; O to 2 Mo", "bonds_to_the_slab_Å": {"C1–Mo(s)": [2.19, 2.26, 2.3], "O3–Mo(s)": [2.03, 2.2]}, "own_bonds_Å": {"C1–H2": 1.1, "C1–O3": 1.42}, "bader_charge_e": -0.99, "bader_charges_e": {"C1": -0.12, "H2": 0.12, "O3": -0.98}, "work_function_eV": {"the_layer_alone": 6.69, "with_it": 6.93}, "wavenumbers_cm-1": "253 351 400 437 500 794 902 1194 2956", "to_the_nearest_spectators_Å": ["C1–C(l) 2.40", "H2–O(l) 2.54", "O3–C(l) 2.62"], "structure_Å": "C1 0.00 0.00 1.36; H2 0.45 -0.27 2.33; O3 -1.41 0.06 1.49; Mo(s) -1.26 -1.10 -0.16; Mo(s) 1.37 -1.04 -0.17; Mo(s) 0.59 1.60 -0.02; Mo(s) -2.21 1.48 0.00; C(l) -0.07 2.36 1.76; O(l) 1.31 -2.62 2.73; C(l) -2.94 2.18 1.77"}, "run_times": ["a search for a fragment's layers with the learned potential PET-MAD (104 atoms): 2,762 s on 16 vCPUs (AMD EPYC).", "anneals by molecular dynamics, and relaxations with a learned potential, and not DFT (92 atoms): 118 s on one shared H100.", "relaxations with a learned potential, and not DFT, 2 runs (92 to 95 atoms): 1 to 3 s each on one shared H100.", "rev-vdW-DF2 relaxation of a slab in our DFT code, 9 runs (92 to 95 atoms): 68 to 303 s each on 16 vCPUs (AMD EPYC, Intel Xeon).", "rev-vdW-DF2 single point on a slab in our DFT code, with a search for lower electronic states, 3 runs (92 to 95 atoms): 21 to 696 s each on 16 vCPUs (AMD EPYC, Intel Xeon).", "a search for a fragment's poses with the learned potential PET-MAD (67 atoms): 72 s on 16 vCPUs (AMD EPYC).", "a search for a fragment's poses among spectators with the learned potential PET-MAD (95 atoms): 499 s on 16 vCPUs (AMD EPYC).", "r²SCAN+rVV10 single point on a slab in our DFT code, with a search for lower electronic states, 2 runs (92 to 95 atoms): 139 to 140 s each on 16 vCPUs (AMD EPYC).", "optB88-vdW single point on a slab in our DFT code, with a search for lower electronic states, 2 runs (92 to 95 atoms): 37 to 58 s each on 16 vCPUs (AMD EPYC).", "RPBE single point on a slab in our DFT code, with a search for lower electronic states, 2 runs (92 to 95 atoms): 37 to 59 s each on 16 vCPUs (AMD EPYC).", "rev-vdW-DF2 force constants of an adsorbate by finite differences in our DFT code (95 atoms): 713 s on 16 vCPUs (Intel Xeon)."]}